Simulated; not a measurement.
{"formula": "Ca2NiAs2", "space_group": "Cmc2_1", "property": "band gap", "method": {"name": "HSE06, without phonons or spin–orbit coupling", "program": "dft", "known_error": "In our tests HSE06 closed several narrow gaps, of up to 0.3 eV, and an optical one of 0.75 eV. A zero can also be false where the real crystal has a lower symmetry."}, "notes": ["The run keeps the crystal's symmetry, so it could miss a gap that needs orbitals or charges to order."], "caution": "The crystal's structure or ground state is in some doubt; see the notes after the results.", "structure": {"cell": {"a": 4.16, "b": 15.2, "c": 7.138}, "sites": [["Ca", "4a", 0, 0.0288, 0], ["Ca", "4a", 0, 0.2115, 0.3216], ["Ni", "4a", 0, 0.4085, 0.1396], ["As", "4a", 0, 0.159, 0.711], ["As", "4a", 0, 0.437, 0.7922]], "relaxed_in": "r²SCAN", "starting_structure": "a calculated one from the Alexandria database"}, "values": {"band_gap_eV": 0.0, "sizes_of_the_largest_moments_within_atomic_spheres_μB": {"Ni": 1.12}}, "ground_state": {"method": "r²SCAN", "program": "dft", "energy_above_hull_meV_per_atom": 90, "band_gap_eV": 0.0, "magnetic_order": "antiferromagnetic"}, "notes_on_the_results": {"notes": ["The remaining notes are on the crystal's structure and ground state.", "Another structure of this formula, one from Alexandria in space group C2/m, lies 40 meV per atom below the crystal.", "Only some starts reach its moments, and DFT often gives such a metal moments that the real one lacks, so this one's may not be real."]}, "run_times": {"this_property": ["HSE06 single point with band energies (20 atoms, 32 k-points, bands at 8 k-points, spin-polarised): 3.1 min on 32 vCPUs (Intel Xeon).", "HSE06 single point (20 atoms, 32 k-points, spin-polarised): 2.4 min on 32 vCPUs (Intel Xeon).", "Together these used 2.9 vCPU-hours."]}}